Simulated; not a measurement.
{"film": "amorphous In–Ga–Zn oxide (In:Ga:Zn = 1:2:1)", "defect": "one added H", "method": "Plane-wave PAW DFT in VASP 6.6.1, with the potentials In_d, Ga_d_GW, Zn, O and H, at 450 eV, in a periodic amorphous cell of about 72 metal atoms, made self-consistent at the one k-point (¼, ¼, ¼). Each run begins with a rough one in PBEsol, which in a charged cell gives a BRMIX warning, as it starts from neutral atoms. Every run is a single point at a structure that r²SCAN relaxed in our DFT code, in a cell that a learned potential had quenched. A defect's structure is a minimum from a search about one site. It needn't be the lowest there, nor its charge the stable one. The cell has one defect for about 100 O, and a uniform background cancels any charge. Its O are matched to the perfect film's by the least movement, which also names any vacant site, and a distance from the defect is from the nearest of that site and its H. The O K edge is the absorption of X-rays by one O's 1s electron, in the dipole approximation, as the mean of three polarisations. The cell is made self-consistent, without spin, with a whole 1s electron or half of one taken from that O and from the cell, in the meta-GGA r²SCAN or LAK. With that density held, the empty levels are found at four special k-points. A line's energy is its level, plus the cost in total energy of the whole hole in the same functional, plus one constant for each method, which puts crystalline ZnO's highest peak at 537.6 eV, the median of seven published spectra, which span 1.1 eV. Lines are Gaussians, 1 eV wide at half height, and there are no vibrations or excitations of a second electron. Everything is for 528 to 548 eV. The edge is where the cross-section first reaches 0.25 Mb, the mean energy is weighted by it, and a peak is a maximum that stands out by 3% of the highest. An initial-state shift is the depth of r²SCAN's 1s level with no hole, less the mean in the perfect cell. For that, the levels of the half of the atoms that lie furthest from the defect are aligned with the perfect cell's. The O is the hydroxyl's, or at a vacancy the one within 4 Å whose level the vacancy changes most, up or down. It's compared with the O at the same site of the perfect film. A film's spectrum would be the mean over all its O. The initial-state shifts aren't corrected for the charged defect's periodic images or background. In, Ga and Zn count as bonded to O within 2.65, 2.35 and 2.5 Å, and to H within 2.45, 2.2 and 2.25, and H to O within 1.3.", "film's_making": "The film is modelled by 8 cubic, periodic and stoichiometric cells of 171 atoms, with no surface and no hydrogen of their own. A learned potential cooled each from a melt, at 10 K/ps from 1,900 to 700 K, at no pressure. r²SCAN relaxed the cells to zero pressure, though a cube keeps a shear stress of about 1 GPa, and aged them: it put a vacancy (neutral, and +2) or a proton at each O, or a hydride beside each metal atom, relaxed, undid that and relaxed again, and kept any form that was over 0.04 eV lower with no O–O or metal–metal bond. A wider search can still find lower ones. A sputtered or ALD film isn't made so, and its structure may differ.", "known_errors": "At three sites in r²SCAN with a whole hole, a 3×3×3 mesh in place of the four k-points changed the cross-section by 1% on average, and moved the edge and peaks by at most 0.1 eV, though a faint peak can come or go. No larger cell was tried, and no second code has repeated a spectrum.", "lab_check": "Six measured peaks of crystalline β-Ga₂O₃, In₂O₃ and Mg(OH)₂ were compared with our nearest ones. On the scale that we had fixed beforehand, from the highest peaks of ZnO and MgO, r²SCAN's with a whole hole were 1.0 eV off on average, or 30% of the peaks' spacing, which misses our bar of 15%. That matched different peaks of MgO, so after seeing the spectra we set the scale here on ZnO alone. On it the miss is 0.5 eV (15%) with a whole hole in either functional, which is no fresh test. Half a hole does as well on the oxides, but gives no separate first peak in the hydroxide. The heights weren't checked, and we found no measured spectrum of a film like these or of a defect.", "series": "O K edges: added H atoms in amorphous In–Ga–Zn oxide (In:Ga:Zn = 1:2:1)", "cell": {"name": "cell 1, site 118", "atoms_with_no_defect": "In18 Ga36 Zn18 O99", "side_Å": 12.86, "film's_density_g/cm³": 5.66}, "charge": "+1", "hydrogen_is": "a hydroxyl", "atoms_within_4_Å_of_the_defect_or_described_below,_by_their_numbers_in_this_cell,_xyz_in_Å": "H 171: 0.00 0.00 0.00; O 160: -0.76 0.51 0.32; O 86: 0.86 -1.37 -1.54; Ga 51: -0.92 0.16 2.19; Ga 35: -2.15 0.40 -1.07; Zn 70: 0.80 2.07 -1.03; O 118: -0.54 1.04 -2.24; O 146: 2.31 1.09 -0.32; O 139: -0.25 -2.47 0.86; O 126: 0.76 -0.51 2.47; Ga 19: -0.57 -2.40 -0.97; Zn 67: 2.59 -0.79 -0.71; O 155: -2.04 -1.40 -1.50; Ga 37: 1.37 -2.07 1.78; Ga 32: 0.58 -0.27 -3.00; O 151: -1.12 1.94 2.69; O 148: -3.52 0.40 0.21; O 123: -0.05 3.62 -0.12; O 99: 2.87 -2.10 0.77; O 133: -2.39 -0.74 2.77; Zn 68: -1.41 3.32 1.25", "about_this_form": ["A wider search in r²SCAN has since found a lower form at this site and charge."], "O": "atom 160", "is": "a hydroxyl's O", "neighbours_(and_how_many_O_each_metal_has)": "Ga at 1.90 Å (4 O), Ga at 1.97 Å (5 O); H at 0.971 Å", "from_the_defect_Å": 0.97, "in_the_perfect_film": "Ga at 1.84 Å (5 O), Ga at 1.85 Å (4 O), Zn at 2.16 Å (5 O), Zn at 2.44 Å (5 O)", "moved_from_there_Å": 0.49, "initial-state_shift_in_r²SCAN_eV": 1.26, "of_which_the_change_from_the_perfect_film_eV": 1.4, "absorption_in_the_perfect_film": {"cross-section_in_Mb_at_every_0.5_eV_from_528_eV": {"r²SCAN, whole hole": "0.00 0.00 0.00 0.00 0.00 0.00 0.01 0.04 0.09 0.19 0.34 0.58 0.84 1.05 1.21 1.24 1.10 0.94 0.86 0.85 0.83 0.78 0.70 0.61 0.57 0.55 0.50 0.44 0.44 0.43 0.38 0.34 0.34 0.32 0.28 0.25 0.25 0.26 0.27 0.28 0.31", "r²SCAN, half a hole": "0.00 0.00 0.00 0.00 0.00 0.01 0.03 0.06 0.11 0.19 0.30 0.44 0.60 0.80 1.03 1.21 1.26 1.18 1.10 1.09 1.03 0.97 0.88 0.81 0.82 0.78 0.67 0.63 0.63 0.56 0.49 0.47 0.44 0.38 0.32 0.30 0.31 0.30 0.31 0.32 0.34", "LAK, whole hole": "0.00 0.00 0.00 0.00 0.00 0.00 0.02 0.05 0.10 0.20 0.36 0.58 0.81 1.03 1.23 1.24 1.09 0.94 0.83 0.78 0.76 0.74 0.67 0.57 0.54 0.52 0.47 0.41 0.43 0.43 0.39 0.34 0.33 0.32 0.28 0.25 0.24 0.25 0.26 0.28 0.31"}, "peaks_in_eV_(and_Mb)": {"r²SCAN, whole hole": "535.3 (1.25)", "r²SCAN, half a hole": "535.9 (1.26)", "LAK, whole hole": "535.2 (1.26)"}, "edge_eV": {"r²SCAN, whole hole": 532.74, "r²SCAN, half a hole": 532.78, "LAK, whole hole": 532.68}, "mean_energy_eV": {"r²SCAN, whole hole": 538.49, "r²SCAN, half a hole": 538.93, "LAK, whole hole": 538.46}}, "absorption_with_the_defect": {"cross-section_in_Mb_at_every_0.5_eV_from_528_eV": {"r²SCAN, whole hole": "0.00 0.00 0.00 0.00 0.00 0.00 0.00 0.00 0.00 0.00 0.01 0.05 0.15 0.32 0.64 1.14 1.58 1.69 1.45 1.11 0.95 0.85 0.75 0.76 0.78 0.72 0.70 0.73 0.70 0.62 0.53 0.44 0.35 0.32 0.31 0.29 0.29 0.29 0.29 0.30 0.34", "r²SCAN, half a hole": "0.00 0.00 0.00 0.00 0.00 0.00 0.00 0.00 0.00 0.01 0.02 0.04 0.09 0.18 0.33 0.51 0.76 1.10 1.32 1.35 1.35 1.21 1.04 0.99 0.98 0.99 0.95 0.92 0.93 0.92 0.82 0.65 0.52 0.45 0.40 0.38 0.36 0.34 0.33 0.37 0.40", "LAK, whole hole": "0.00 0.00 0.00 0.00 0.00 0.00 0.00 0.00 0.00 0.00 0.02 0.06 0.16 0.34 0.64 1.13 1.58 1.69 1.45 1.10 0.91 0.82 0.72 0.71 0.73 0.69 0.66 0.69 0.69 0.62 0.53 0.44 0.35 0.32 0.32 0.30 0.28 0.28 0.29 0.29 0.32"}, "peaks_in_eV_(and_Mb)": {"r²SCAN, whole hole": "536.4 (1.70)", "r²SCAN, half a hole": "537.8 (1.36)", "LAK, whole hole": "536.4 (1.70)"}, "edge_eV": {"r²SCAN, whole hole": 534.32, "r²SCAN, half a hole": 534.74, "LAK, whole hole": 534.27}, "mean_energy_eV": {"r²SCAN, whole hole": 539.4, "r²SCAN, half a hole": 540.23, "LAK, whole hole": 539.38}}, "change_from_the_perfect_film_eV": {"edge": {"r²SCAN, whole hole": 1.59, "r²SCAN, half a hole": 1.97, "LAK, whole hole": 1.59}, "mean energy": {"r²SCAN, whole hole": 0.9, "r²SCAN, half a hole": 1.3, "LAK, whole hole": 0.92}}, "run_times": ["r²SCAN ground state, with core levels and field gradients, in VASP, 2 runs (171 to 172 atoms): 694 to 782 s each on 16 vCPUs (AMD EPYC, Intel Xeon).", "r²SCAN single point with a core hole, and its absorption at that density, in VASP, 2 runs (171 to 172 atoms): 2,217 to 2,263 s each on 16 vCPUs (AMD EPYC, Intel Xeon).", "r²SCAN single point with half a core hole, and its absorption at that density, in VASP, 2 runs (171 to 172 atoms): 2,016 to 2,985 s each on 16 vCPUs (AMD EPYC, Intel Xeon).", "LAK single point with a core hole, and its absorption at that density, in VASP, 2 runs (171 to 172 atoms): 1,932 to 2,300 s each on 16 vCPUs (AMD EPYC, Intel Xeon).", "LAK ground state, with core levels and field gradients, in VASP, 2 runs (171 to 172 atoms): 845 to 1,255 s each on 16 vCPUs (AMD EPYC, Intel Xeon)."]}